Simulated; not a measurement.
{"material": "amorphous Sr₀.₈Ti₀.₂O₁.₂ on GaN", "family": "amorphous insulators on GaN and silicon carbide", "design": {"channel": "GaN", "host": "Sr", "guest": "Ti", "share": 0.2, "nitrogen": 0}, "what": "one cell of amorphous Sr₀.₈Ti₀.₂O₁.₂", "formula": "Sr36Ti9O54", "method": "Quenched from the melt with the learned potential PET-MAD, which also gave the vibrations, and relaxed with its cell in r²SCAN (our DFT code). The gap with vibrations is from one snapshot, so its difference from the gap at rest is noisy. A gap is at Γ. It passes over one filled level for every 20 anions, and up to as many empty ones that are spread over fewer than ten atoms. The optical permittivity is from r²SCAN in VASP.", "check_against_measurements": {"summary": "Barriers for holes were compared with 18 photoemission values from three groups, mostly of simple oxides on GaN. A change of insulator within one group's values was 0.63 eV off, against 1.03 eV for predicting no change, but among the metal oxides alone it was hardly better than predicting no change. Barriers for electrons failed the same check (1.6 eV off, no better than no change), and oxynitrides, the interface's own dipole and the other properties are unchecked.", "properties": {"barrier for holes": {"bar": "missed, with an error in a change of 0.63 eV, where 0.5 was allowed and predicting no change gives 1.03", "least_change_taken_as_resolved": "0.65 eV"}}, "failed": {"barrier for electrons": "an error in a change of 1.63 eV, against a bar of 0.50 and 1.60 for predicting no change"}}, "known_limit": "Against 12 measured cases on GaN and SiC, ten of this method's conduction edges were within about 0.8 eV, as often high as low. MgO's was about 3 eV too low, and that of an oxide of Al and Ti 1.5 eV too high. So a change in the barrier for electrons between insulators was no better than predicting none.", "caveats": ["By our own rule, a cell is partly crystallised if its cations' strongest Bragg peak is over half a perfect crystal's. Glassy ones have 0.15 to 0.4 of it, and some lie between.", "The hybrid's gaps of these glasses can miss those of real films by about 2 eV either way. Silica's is 9.9 eV against a measured 8.9 (Afanas'ev and Stesmans, 2000), and MgO's barriers on GaN are 2.3 eV for holes and 0.1 for electrons, against a measured 1.2 and 2.8 (Supardan and colleagues, 2019)."], "quench_ps": 13.8, "partly_crystallised": false, "density_g_cm3": 3.848, "optical_permittivity_zz": 3.11, "gap_ev": {"r2scan": 2.954, "hse06": 3.897, "dielectric_dependent_pbe0": 5.221, "dielectric_dependent_pbe0_with_vibrations": 5.106}, "cations": {"Sr": {"anions_around": 5.306, "median_bond_angstrom": 2.518}, "Ti": {"anions_around": 4.0, "median_bond_angstrom": 1.815}}, "largest_force_left_ev_angstrom": 0.052, "structure_from_learned_potential": {"lattice_angstrom": [[12.461, 0.0, 0.0], [0.0, 12.461, 0.0], [0.0, 0.0, 12.461]], "sites_fractional": [["O", 0.7369, 0.4237, 0.6075], ["Sr", 0.0358, 0.8086, 0.3464], ["O", 0.9125, 0.1964, 0.3834], ["O", 0.5238, 0.2301, 0.5599], ["Sr", 0.8908, 0.5644, 0.6053], ["Sr", 0.1128, 0.2533, 0.7208], ["O", 0.436, 0.9171, 0.2672], ["Sr", 0.5395, 0.1712, 0.3483], ["O", 0.0558, 0.3783, 0.2752], ["O", 0.391, 0.6928, 0.1793], ["Sr", 0.2748, 0.0141, 0.7331], ["O", 0.6603, 0.9559, 0.0659], ["Ti", 0.8175, 0.6492, 0.863], ["O", 0.4372, 0.4576, 0.2257], ["O", 0.5667, 0.6098, 0.4314], ["Sr", 0.1206, 0.7454, 0.0936], ["Sr", 0.0152, 0.7988, 0.7817], ["Sr", 0.9898, 0.2146, 0.178], ["O", 0.6575, 0.3234, 0.3732], ["Sr", 0.6135, 0.4083, 0.2046], ["O", 0.7033, 0.0489, 0.3808], ["O", 0.5644, 0.1698, 0.9271], ["Sr", 0.8359, 0.6525, 0.1508], ["Sr", 0.8514, 0.9109, 0.0529], ["O", 0.2345, 0.6325, 0.9639], ["O", 0.9538, 0.4138, 0.4874], ["Ti", 0.9894, 0.2748, 0.494], ["O", 0.7336, 0.6064, 0.7479], ["O", 0.8926, 0.88, 0.6567], ["Sr", 0.2284, 0.267, 0.968], ["Sr", 0.8394, 0.2022, 0.7909], ["O", 0.1305, 0.2737, 0.517], ["Sr", 0.3858, 0.6019, 0.3524], ["O", 0.0886, 0.0671, 0.7473], ["O", 0.2165, 0.8543, 0.2454], ["O", 0.331, 0.424, 0.4477], ["Ti", 0.4808, 0.2292, 0.0298], ["O", 0.9562, 0.7924, 0.174], ["O", 0.5605, 0.2253, 0.1538], ["Sr", 0.0983, 0.5195, 0.9109], ["Sr", 0.0514, 0.0462, 0.9329], ["Sr", 0.7521, 0.9323, 0.7722], ["Sr", 0.0044, 0.01, 0.5845], ["O", 0.8316, 0.7904, 0.892], ["O", 0.046, 0.3315, 0.8849], ["O", 0.8597, 0.0685, 0.9308], ["Sr", 0.3035, 0.337, 0.2745], ["O", 0.9503, 0.608, 0.8119], ["Sr", 0.2807, 0.7981, 0.8906], ["Sr", 0.7271, 0.1461, 0.0602], ["O", 0.3248, 0.7454, 0.5082], ["O", 0.9149, 0.9579, 0.4069], ["O", 0.0021, 0.5397, 0.09], ["Ti", 0.6987, 0.6395, 0.376], ["O", 0.7368, 0.3679, 0.8326], ["O", 0.3438, 0.8896, 0.054], ["O", 0.7445, 0.5407, 0.2762], ["Sr", 0.4773, 0.2922, 0.7828], ["Sr", 0.537, 0.4259, 0.5085], ["O", 0.3616, 0.0319, 0.5722], ["O", 0.8569, 0.059, 0.1996], ["O", 0.1388, 0.8818, 0.5012], ["Sr", 0.7683, 0.8552, 0.5076], ["O", 0.7108, 0.7613, 0.2982], ["O", 0.7806, 0.5789, 0.9817], ["Ti", 0.191, 0.7611, 0.5679], ["O", 0.1638, 0.5794, 0.2704], ["Sr", 0.1429, 0.484, 0.4498], ["Sr", 0.5377, 0.0462, 0.6499], ["O", 0.4232, 0.3518, 0.9735], ["Ti", 0.3516, 0.8288, 0.1854], ["O", 0.9344, 0.2171, 0.6132], ["O", 0.6209, 0.8762, 0.6229], ["Ti", 0.8437, 0.0642, 0.3417], ["Sr", 0.2722, 0.0563, 0.1732], ["O", 0.7183, 0.1064, 0.6907], ["Sr", 0.6242, 0.9147, 0.2431], ["O", 0.0938, 0.6523, 0.544], ["Sr", 0.3117, 0.9424, 0.4205], ["O", 0.205, 0.417, 0.0987], ["O", 0.4321, 0.9056, 0.7969], ["O", 0.2055, 0.7968, 0.7084], ["O", 0.5408, 0.4589, 0.7121], ["O", 0.0993, 0.8623, 0.9413], ["Sr", 0.3675, 0.5313, 0.0621], ["Sr", 0.4718, 0.7748, 0.65], ["Sr", 0.4949, 0.9795, 0.9658], ["Sr", 0.3277, 0.2221, 0.5299], ["O", 0.3707, 0.1368, 0.0341], ["Sr", 0.8715, 0.4073, 0.9771], ["Ti", 0.6832, 0.4635, 0.7345], ["O", 0.1316, 0.1429, 0.0817], ["O", 0.3396, 0.1556, 0.3343], ["O", 0.8012, 0.6642, 0.4761], ["Ti", 0.1027, 0.4816, 0.1822], ["Sr", 0.7236, 0.2334, 0.5438], ["O", 0.8251, 0.3107, 0.1311], ["Sr", 0.8399, 0.3833, 0.318], ["O", 0.2986, 0.2216, 0.7578]]}, "structure_after_r2scan": {"lattice_angstrom": [[12.151, 0.462, -0.162], [0.462, 12.712, -0.512], [-0.162, -0.512, 12.47]], "sites_fractional": [["O", 0.7119, 0.4235, 0.6265], ["Sr", 0.0595, 0.8032, 0.3476], ["O", 0.9176, 0.1984, 0.3857], ["O", 0.527, 0.241, 0.5316], ["Sr", 0.8531, 0.5416, 0.6237], ["Sr", 0.123, 0.2515, 0.7244], ["O", 0.449, 0.9078, 0.266], ["Sr", 0.5468, 0.194, 0.3315], ["O", 0.0581, 0.3904, 0.2715], ["O", 0.3947, 0.6832, 0.1714], ["Sr", 0.3149, 0.0242, 0.7318], ["O", 0.6749, 0.9514, 0.0754], ["Ti", 0.7892, 0.6599, 0.8666], ["O", 0.4267, 0.4564, 0.2202], ["O", 0.5548, 0.6124, 0.4389], ["Sr", 0.1252, 0.7433, 0.0943], ["Sr", 0.999, 0.7833, 0.7861], ["Sr", 0.9921, 0.2156, 0.1863], ["O", 0.6599, 0.3415, 0.372], ["Sr", 0.6107, 0.4087, 0.1971], ["O", 0.7083, 0.0665, 0.3849], ["O", 0.5754, 0.1399, 0.923], ["Sr", 0.8247, 0.6641, 0.1659], ["Sr", 0.8742, 0.9043, 0.0475], ["O", 0.2213, 0.6263, 0.955], ["O", 0.9461, 0.4098, 0.4999], ["Ti", 0.9893, 0.2716, 0.5043], ["O", 0.6856, 0.6141, 0.7611], ["O", 0.9011, 0.8966, 0.6709], ["Sr", 0.2281, 0.2565, 0.9637], ["Sr", 0.8377, 0.2166, 0.7975], ["O", 0.1332, 0.2693, 0.5239], ["Sr", 0.3686, 0.6031, 0.3457], ["O", 0.1197, 0.0737, 0.7579], ["O", 0.2278, 0.8515, 0.2479], ["O", 0.32, 0.4325, 0.4378], ["Ti", 0.4848, 0.2109, 0.0207], ["O", 0.9535, 0.7904, 0.1804], ["O", 0.5667, 0.226, 0.1449], ["Sr", 0.0785, 0.5155, 0.9134], ["Sr", 0.0573, 0.0418, 0.928], ["Sr", 0.7455, 0.963, 0.7777], ["Sr", 0.0177, 0.0087, 0.6021], ["O", 0.8064, 0.7985, 0.8816], ["O", 0.0242, 0.3349, 0.8791], ["O", 0.8607, 0.0727, 0.9197], ["Sr", 0.2975, 0.3415, 0.2614], ["O", 0.9222, 0.6044, 0.8085], ["Sr", 0.2796, 0.7834, 0.8817], ["Sr", 0.7367, 0.1366, 0.0648], ["O", 0.345, 0.752, 0.5245], ["O", 0.9244, 0.9599, 0.4145], ["O", 0.9842, 0.5398, 0.0912], ["Ti", 0.6853, 0.6399, 0.3844], ["O", 0.7104, 0.3771, 0.8481], ["O", 0.3467, 0.8774, 0.0519], ["O", 0.7329, 0.5464, 0.2722], ["Sr", 0.5044, 0.2644, 0.774], ["Sr", 0.5189, 0.4346, 0.5103], ["O", 0.3847, 0.0417, 0.5621], ["O", 0.8724, 0.0566, 0.2057], ["O", 0.1568, 0.891, 0.5086], ["Sr", 0.8002, 0.8378, 0.5119], ["O", 0.705, 0.7649, 0.3281], ["O", 0.7663, 0.602, 0.9882], ["Ti", 0.2017, 0.7676, 0.5691], ["O", 0.1554, 0.5894, 0.2624], ["Sr", 0.1292, 0.4882, 0.4469], ["Sr", 0.578, 0.0481, 0.562], ["O", 0.4242, 0.3319, 0.9716], ["Ti", 0.3626, 0.8214, 0.1809], ["O", 0.9372, 0.2173, 0.6195], ["O", 0.6434, 0.8802, 0.6157], ["Ti", 0.8552, 0.0656, 0.3474], ["Sr", 0.283, 0.0545, 0.171], ["O", 0.699, 0.1356, 0.6897], ["Sr", 0.6404, 0.9194, 0.2502], ["O", 0.1119, 0.675, 0.5], ["Sr", 0.3316, 0.9196, 0.4283], ["O", 0.196, 0.4204, 0.0859], ["O", 0.4327, 0.8711, 0.8032], ["O", 0.1824, 0.7838, 0.7121], ["O", 0.5101, 0.451, 0.724], ["O", 0.0697, 0.8574, 0.9541], ["Sr", 0.3616, 0.5193, 0.0514], ["Sr", 0.5168, 0.7604, 0.6529], ["Sr", 0.5046, 0.9553, 0.9681], ["Sr", 0.3319, 0.2212, 0.5152], ["O", 0.3764, 0.1219, 0.0289], ["Sr", 0.8535, 0.4169, 0.9909], ["Ti", 0.6499, 0.4685, 0.7535], ["O", 0.1357, 0.1467, 0.0795], ["O", 0.3483, 0.1699, 0.3197], ["O", 0.7928, 0.6451, 0.488], ["Ti", 0.0944, 0.487, 0.178], ["Sr", 0.7263, 0.2483, 0.5393], ["O", 0.8215, 0.3123, 0.1341], ["Sr", 0.8383, 0.3941, 0.324], ["O", 0.3142, 0.2187, 0.7615]]}, "run_times": ["r²SCAN and HSE06 on the channel's crystal in our DFT code (4 atoms): 11 s on 16 vCPUs (Intel Xeon).", "melt, quench and vibrations of the glass with PET-MAD, 6 runs (99 atoms): 885 to 2,100 s each on 4 vCPUs (AMD EPYC, Intel Xeon).", "r²SCAN relaxation of the glass in our DFT code, 6 runs (99 atoms): 234 to 1,157 s each on 16 vCPUs (AMD EPYC, Intel Xeon).", "levels of the glass in our DFT code, once with HSE06 and twice with dielectric-dependent PBE0, 6 runs (99 atoms): 271 to 431 s each on 16 vCPUs (AMD EPYC).", "melt and quench of the insulator on the channel with PET-MAD, 10 runs (287 atoms): 974 to 1,603 s each on 16 vCPUs (AMD EPYC, Intel Xeon).", "r²SCAN relaxation of the stack in our DFT code, 10 runs (377 atoms): 623 to 3,344 s each on 16 vCPUs (AMD EPYC, Intel Xeon)."]}